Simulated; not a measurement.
{"formula": "SrCa2Zn4", "space_group": "Immm", "property": "surface energy and work function", "of": {"face": "(0 1 1)", "terminations": ["Sr, with Zn at 0.60 Å beneath it as cut", "Zn, with Ca at 0.76 Å beneath it as cut"]}, "method": {"name": "r²SCAN on a slab", "program": "dft", "known_error": "In our r²SCAN tests, work functions were 0.2 eV too low on average and up to 0.7 (37 faces of 16 crystals), and five elements' mean surface energies within 21% of measurement; compounds' are untested."}, "notes": ["The surface stress is rough: in our test on one face of a metal, it went from 0.8 to 1.9 N/m with the mesh and the thickness.", "The cut breaks 14.5 Sr–Zn (3.34 to 3.37 Å), 9.7 Ca–Zn (3.22 Å), 4.8 Ca–Ca (3.89 Å) and 4.8 Zn–Zn (2.60 Å) bonds per nm², for the two new faces together.", "The slab's two sides differ, so its energy and stress are their means, and any pair of numbers is in the order of the terminations.", "The slab is bare and stoichiometric. A learned potential (PET-OMat) chose its cut and starting positions, from which r²SCAN relaxed it, with its middle held. A reconstruction may have been missed, and no other thickness was tried."], "structure": {"cell": {"a": 4.232, "b": 4.474, "c": 19.035}, "sites": [["Sr", "2a", 0, 0, 0], ["Ca", "4j", 0.5, 0, 0.3124], ["Zn", "4i", 0, 0, 0.432], ["Zn", "4j", 0.5, 0, 0.1378]], "relaxed_in": "r²SCAN", "starting_structure": "a calculated one from the Alexandria database", "slab": {"atoms": 28, "thickness_A": 17.4, "surface_cell": {"a": 4.23, "b": 10.0, "gamma": 77.8}}}, "values": {"mean_surface_energy_J_per_m2": 0.84, "work_function_eV": [2.64, 3.34], "mean_tensile_surface_stress_averaged_over_directions_N_per_m": 0.1, "outer_atoms_move_out_from_slab_middle_A": [{"Sr": -0.12}, {"Zn": -0.31}]}, "ground_state": {"method": "r²SCAN", "program": "dft", "energy_above_hull_meV_per_atom": 28, "magnetic_order": "none"}, "notes_on_the_results": {"notes": ["Another cut of this face gives 0.83 J/m².", "Another cut of this face gives 0.86 J/m², as the mean of its two sides."]}, "run_times": {"this_property": ["The learned potential PET-OMat, first guess at the structure, which DFT may not use (7 atoms): 9 s on 4 vCPUs (AMD EPYC).", "The learned potential PET-OMat, screening and relaxations of candidate slabs, 3 runs (at most 112 atoms): from 53 s (1 face) to 2.2 min (14 faces) on 16 vCPUs, summing to 4.1 min.", "r²SCAN relaxation in a fixed cell (14 atoms, 81 k-points, cell with vacuum, 4 steps): 27 s on 4 vCPUs (AMD EPYC 9R45).", "r²SCAN relaxation in a fixed cell, 5 runs (cell with vacuum, 4 steps): from 53 s to 2.4 min (both of those: 28 atoms, 36 k-points) on 16 vCPUs, summing to 6.6 min.", "r²SCAN single point, 2 runs: 45 s (14 atoms, 169 k-points, cell with vacuum) and 1.8 min (7 atoms, 1,183 k-points) on 4 vCPUs.", "r²SCAN single point, 9 runs: from 21 s (7 atoms, 1,248 k-points) to 2.5 min (28 atoms, 78 k-points, cell with vacuum) on 16 vCPUs, summing to 10 min.", "Together these used 5.8 vCPU-hours.", "These runs were for 6 cuts of its faces together."]}}